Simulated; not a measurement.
{"formula": "Na4SrBr6", "space_group": "Cmcm", "property": "refractive index and optical absorption", "method": {"name": "r²SCAN+rVV10 by independent particles, moved to HSE06's gap, without excitons, local fields, phonons or spin–orbit coupling", "program": "dft", "known_error": "In our tests on 54 crystals with direct gaps over 1.2 eV, it missed the refractive index measured below the gap by 3% on average, while Abbe numbers were about a quarter too high, and absorption near the edge was often only half the measured."}, "notes": ["The onsets rest on HSE06's gap, which is too narrow in such halides, and leave out excitons, which lower a real edge and so take back part of that error. In our tests on five, that gap lay from 1.5 eV under the measured edge of absorption to 0.3 above it.", "The remaining notes are on the crystal's structure and ground state.", "The gap of a halide in r²SCAN+rVV10 is typically 25 to 35% too narrow, by our tests."], "caution": "Some of these results are doubtful; see the notes after them.", "structure": {"cell": {"a": 4.187, "b": 13.692, "c": 21.001}, "sites": [["Na", "8f", 0, 0.0926, 0.1254], ["Na", "8f", 0, 0.3596, 0.0388], ["Sr", "4c", 0, 0.8404, 0.25], ["Br", "4a", 0, 0, 0], ["Br", "4c", 0, 0.1799, 0.25], ["Br", "8f", 0, 0.2699, 0.5889], ["Br", "8f", 0, 0.4485, 0.1637]], "relaxed_in": "r²SCAN+rVV10", "starting_structure": "a calculated one from the Alexandria database"}, "values": {"refractive_index_at_long_wavelengths": 1.74, "electronic_permittivity": 3.01, "refractive_index_at_589_nm": 1.77, "refractive_index_at_589_nm_by_polarisation": {"along a": 1.77, "along b": 1.76, "along c": 1.76}, "birefringence_at_long_wavelengths": 0.013, "birefringence_at_589_nm": 0.013, "abbe_number": 36, "onset_of_direct_absorption_at_1_per_μm_eV": 5.52, "onset_above_band_gap_eV": 0.11, "onset_of_direct_absorption_at_10_per_μm_eV": 6.24, "direct_absorption_at_589_nm_per_μm": 0, "efficiency_of_an_ideal_solar_cell_0.5_μm_thick_by_direct_absorption_percent": 0.0}, "ground_state": {"method": "r²SCAN+rVV10", "program": "dft", "energy_above_hull_meV_per_atom": 10, "magnetic_order": "none"}, "notes_on_the_results": {"notes": ["Every transition is moved up by 0.51 eV, which makes the least direct gap 5.41 eV, as in HSE06. That is also its band gap.", "The transition across r²SCAN+rVV10's least direct gap, at Γ, is allowed: its Kane energy 2|p|²/m is 2.57 eV, as a mean over polarisations (0.00 along a, 0.00 along b and 7.7 along c).", "Some polarisation reaches 1 per μm at 5.43 eV, and at 5.60 eV all of them do, a spread of 0.17 eV. By axis, it is first reached at 5.60 eV along a, 5.55 eV along b and 5.43 eV along c.", "Up to 12 eV, the mean ε₂, smoothed by 0.1 eV, has a peak of 5.2 at 8.8 eV.", "Spin–orbit coupling, which is left out, narrows the least direct gap by 0.13 eV, and may move the onsets by as much."]}, "run_times": {"this_property": ["HSE06 single point with band energies (22 atoms, 12 k-points, bands at 3 k-points): 16 s on 16 vCPUs (AMD EPYC).", "r²SCAN+rVV10 single point with independent-particle optics (22 atoms, 40 k-points, 20-point k-mesh for the optics, 206 bands, k·p interpolation between the k-points): 3.8 min on 4 vCPUs (Intel Xeon).", "r²SCAN+rVV10 single point with independent-particle optics (22 atoms, 40 k-points, 1 k-point for the optics, 70 empty bands): 14 s on 16 vCPUs (AMD EPYC).", "Together these used 23 vCPU-minutes."]}}